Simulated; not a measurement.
{"formula": "RbLiB2Cl8", "space_group": "R-3", "property": "band gap", "method": {"name": "HSE06, without phonons or spin–orbit coupling, but for the values that name the coupling", "program": "dft"}, "notes": ["HSE06's band edges were sought on its k-mesh, at points where the ground state's bands lie at or near their edges, and where its own levels pointed to a narrower gap. So a place that symmetry doesn't fix is usually taken from those bands, and is only rough.", "Coordinates of k are in the reciprocal axes of the conventional cell."], "structure": {"cell": {"a": 6.008, "c": 26.659}, "sites": [["Rb", "3a", 0, 0, 0], ["Li", "3b", 0, 0, 0.5], ["B", "6c", 0, 0, 0.2478], ["Cl", "6c", 0, 0, 0.3174], ["Cl", "18f", 0.0004, 0.2944, 0.2255]], "relaxed_in": "r²SCAN", "starting_structure": "a calculated one from the Alexandria database"}, "values": {"band_gap_eV": 7.64, "gap_type": "indirect, but nearly direct", "valence_top_at": "near k = (0.6, −0.38, 0.72)", "conduction_bottom_at": "Γ", "least_direct_gap_eV": 7.66, "least_direct_gap_at": "Γ", "band_gap_with_spin_orbit_eV": 7.63}, "ground_state": {"method": "r²SCAN", "program": "dft", "energy_above_hull_meV_per_atom": 22, "band_gap_eV": 6.77, "magnetic_order": "none"}, "notes_on_the_results": {"notes": ["The gap with spin–orbit coupling is HSE06's, less the 0.01 eV that the coupling takes from the gap in r²SCAN on this structure."], "on_the_method": {"known_error": "In our tests on 19 halides to which it gave over 6 eV, HSE06 was 2 eV narrower than the measured gap on average."}}, "run_times": {"this_property": ["HSE06 single point with band energies (12 atoms, 25 k-points, bands at 6 k-points): 7 s on 16 vCPUs (AMD EPYC).", "r²SCAN+SOC single point with band energies (12 atoms, 32 k-points, with a search for the band edges over many further k-points): 15 s on 16 vCPUs (Intel Xeon).", "Together these used 5.9 vCPU-minutes.", "Of these, the runs added for a study of the band edges with spin–orbit coupling (methods run: r²SCAN+SOC) used 4.0 vCPU-minutes.", "A calculation may also rest on runs that weren't added for it."]}}